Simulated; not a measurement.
{"formula": "Rh", "space_group": "Fm-3m", "property": "relaxed structure and ground state", "method": {"name": "r²SCAN", "program": "dft", "in_general": "The crystal is relaxed with density functional theory in a plane-wave PAW code, using r²SCAN, a meta-GGA functional, with spin. DFT starts from a learned potential's guess (PET-MAD or PET-OMat) where that lies near the starting structure, and from the starting structure too where the guess goes far. A few collinear magnetic orders are tried wherever a moment survives, and the relaxation keeps the starting symmetry unless such an order lowers it. All this is at 0 K, for perfectly ordered crystals, without zero-point energy, spin–orbit coupling, a Hubbard U or long-range dispersion forces."}, "structure": {"cell": {"a": 3.8}, "sites": [["Rh", "4a", 0, 0, 0]], "relaxed_in": "r²SCAN", "starting_structure": "a measured one from the Crystallography Open Database", "before_relaxation": {"space_group": "Fm-3m", "cell": {"a": 3.803}, "sites": [["Rh", "4a", 0, 0, 0]]}}, "values": {"volume_Å3_per_atom": 13.72, "density_g_per_cm3": 12.46, "formation_energy_eV_per_atom": 0.0, "cohesive_energy_eV_per_atom": 5.44, "band_gap_eV": 0.0, "magnetic_order": "none"}, "measured": ["Measured at an unlisted temperature: a = 3.803 Å (Wyckoff, Crystal Structures, volume 1, 1963; COD 9008482). The relaxed volume is 0.2% smaller."], "notes_on_the_results": {"notes": ["Relaxed Rh: space group Fm-3m, 1 atom in the primitive cell, 13.72 Å³ per atom, 12.46 g/cm³", "Neighbours: Rh has 12 Rh at 2.69 Å [cuboctahedron].", "Formation energy: 0.000 eV per atom, from fcc Rh (space group Fm-3m).", "Magnetism: no moments. No lower state came from starting with parallel or opposed spins.", "Band gap (r²SCAN): none, so it is a metal. The density of states at the Fermi level, averaged over about 0.1 eV, is 1.24 per eV per atom."]}, "run_times": {"this_calculation": ["r²SCAN single point, 5 runs: from 1 s (1 atom, 16×16×16 k-mesh, light settings) to 8 s (2 atoms, 2,048 k-points, spin-polarised, light settings) on 4 vCPUs (AMD EPYC), summing to 19 s.", "r²SCAN relaxation, 2 runs (1 atom): 4 s (19×19×19 k-mesh, 4 steps) and 4 s (25×25×25 k-mesh, 2 steps) on 4 vCPUs (AMD EPYC).", "r²SCAN single point with band energies (1 atom, 15×15×15 k-mesh, bands at 413 k-points): 2 s on 4 vCPUs (AMD EPYC).", "Together these used 1.9 vCPU-minutes."]}}